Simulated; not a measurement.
{"formula": "K3FeO2", "space_group": "P4_12_12", "property": "band gap", "method": {"name": "HSE06, without phonons or spin–orbit coupling", "program": "dft", "known_error": "In our tests on 44 magnetic insulators of 3d metals, HSE06 missed the measured gap, mostly an edge of absorption, by 0.7 eV on average, and was usually too wide."}, "notes": ["HSE06's band edges were sought on its k-mesh, at points where the ground state's bands lie at or near their edges, and where its own levels pointed to a narrower gap. So a place that symmetry doesn't fix is usually taken from those bands, and is only rough.", "Excitations within a partly filled d shell can absorb light far below this gap.", "Coordinates of k are in the reciprocal axes of the conventional cell.", "The remaining notes are on the crystal's structure and ground state.", "A real form can lie above another if it is made at high pressure or temperature. DFT can also misrank two forms, as r²SCAN puts rutile above anatase, and hcp Co above bcc.", "r²SCAN can choose the wrong magnetic order, or give one to a crystal that really has none.", "r²SCAN puts the magnetic metals Cr, Fe and Co too low in energy beside many of their compounds, so this crystal's energy above the hull may be too high."], "caution": "The crystal's structure or ground state is in some doubt; see the notes after the results.", "values": {"band_gap_eV": 2.63, "gap_type": "direct", "valence_top_at": "near k = (0.25, 0.25, 0)", "conduction_bottom_at": "near k = (0.25, 0.25, 0)", "least_direct_gap_eV": 2.63}, "structure": {"cell": {"a": 6.087, "c": 14.367}, "sites": [["K", "4a", 0.0112, 0.0112, 0], ["K", "8b", 0.0041, 0.4962, 0.625], ["Fe", "4a", 0.5002, 0.5002, 0], ["O", "8b", 0.2053, 0.2064, 0.2477]], "relaxed_in": "r²SCAN", "starting_structure": "a measured one from the Crystallography Open Database"}, "ground_state": {"method": "r²SCAN", "program": "dft", "energy_above_hull_meV_per_atom": 36, "band_gap_eV": 1.89, "magnetic_order": "antiferromagnetic"}, "notes_on_the_results": {"notes": ["The remaining notes are on the crystal's structure and ground state.", "Another structure of this formula, one built by analogy with a form of K₃CoO₂, in space group Pnma, lies 11 meV per atom below the crystal."]}, "run_times": {"this_property": ["HSE06 single point with band energies (24 atoms, 16 k-points, bands at 4 k-points, spin-polarised): 1.7 min on 16 vCPUs (AMD EPYC)."]}}